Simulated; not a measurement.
{"formula": "MnRh2Al3", "space_group": "P4/mmm", "property": "magnetic ground state among collinear orders", "method": {"name": "r²SCAN", "program": "dft", "known_error": "On metals of V to Ni other than oxides and halides in our tests, it told rightly whether a magnet has a net moment or is an antiferromagnet in 82 of 96, made strong magnets' net moments 14% too large on average, and gave moments to 13 of 22 that have no magnetic order. Its competing phases and elements may have used any of our builds. Put on one zero, their energies agreed within 0.13 meV per atom in nine of ten, but about one magnetic run in fifty ended in another state."}, "notes": ["The moments are spins alone, and a site's is that within a sphere whose radius is about 0.4 of its atom's shortest bond.", "A label such as Al2 counts that element's sites, in the structure's order.", "The polarisation is averaged over about 0.1 eV.", "Moments that are too large can reverse the polarisation's sign, as they do in iron.", "In our tests r²SCAN made most magnetic metals' net moments too large, a few by over half. A weak moment can be several times too large, and even a large one may not be real."], "caution": "Some of these results are doubtful; see the notes after them.", "values": {"magnetic_order": "ferromagnetic", "kind_of_order_is_decided_in_this_method": false, "net_moment_μB_per_formula_unit": 2.65, "magnetisation_T": 0.38, "site_moments_μB": {"Mn": 2.95, "Rh": -0.06, "Al2": -0.06}, "spin_polarisation_at_fermi_level_percent": 11, "list_of_orders": [{"order": "parallel spins", "energy_meV_per_magnetic_atom": 0}, {"order": "spins opposed in none of the Mn–Mn pairs at 2.93 Å, none at 4.14 Å and all at 9.37 Å", "energy_meV_per_magnetic_atom": 1.3}, {"order": "spins opposed in half of the Mn–Mn pairs at 2.93 Å, half at 4.14 Å and none at 9.37 Å", "energy_meV_per_magnetic_atom": 51}, {"order": "spins opposed in 1/4 of the Mn–Mn pairs at 2.93 Å, half at 4.14 Å and none at 9.37 Å", "energy_meV_per_magnetic_atom": 52}, {"order": "spins opposed in all of the Mn–Mn pairs at 2.93 Å, none at 4.14 Å and none at 9.37 Å", "energy_meV_per_magnetic_atom": 191}]}, "structure": {"cell": {"a": 2.925, "c": 9.366}, "sites": [["Mn", "1a", 0, 0, 0], ["Rh", "2g", 0, 0, 0.3373], ["Al", "1d", 0.5, 0.5, 0.5], ["Al", "2h", 0.5, 0.5, 0.1737]], "relaxed_in": "r²SCAN", "starting_structure": "a calculated one from the Alexandria database"}, "ground_state": {"method": "r²SCAN", "program": "dft", "energy_above_hull_meV_per_atom": 24}, "notes_on_the_results": {"notes": ["By their coarse meshes of k-points, the list's energies can be several meV off.", "The magnetic order is undecided, since the lowest states are too close to rank with confidence. One of them has opposed spins and no net moment, and the values are for another.", "This is the lowest state found from nine collinear starts. The list's distances and energies, per Mn, are from rougher runs with fewer k-points, on the structure relaxed from parallel spins. With the full k-points, and relaxed only where that promised a gain, the best other state lies 3.4 meV per Mn higher. The list leaves out further states, from +188 up."]}}